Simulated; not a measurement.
{"formula": "MnGa2S4", "space_group": "I-4", "property": "infrared spectrum", "method": {"name": "r²SCAN, from the harmonic vibrations at Γ and the Born charges, with those charges from Berry phases, and with the electronic permittivity in HSE06", "program": "dft", "known_error": "In our tests of r²SCAN on 200 measured infrared and Raman lines of 41 crystals, half of the frequencies were within 1.6% and nine in ten within 7%, soft ones worst, but no intensity was compared with a measurement; none of those tests was on a magnet."}, "notes": ["By symmetry, the optical modes are 3A, seen in Raman spectra alone; and 5B + 5E, seen in both Raman and infrared spectra.", "The magnetic order has less symmetry than the atoms, and the modes are averaged over its domains, so any splitting that it causes is left out.", "The lines are at their harmonic, transverse frequencies. Stability away from Γ wasn't calculated. Intensities are areas, averaged over directions and for a mole of the formula as it's written. A relative one has the largest as 100, and is null where symmetry forbids the line. Brackets give the direction of the field that is absorbed. Only the main shares of the kinetic energy are given. A line with no motion named may still stretch bonds.", "The remaining notes are on the crystal's structure and ground state.", "r²SCAN can choose the wrong magnetic order, or give one to a crystal that really has none."], "caution": "Some of these results are doubtful; see the notes after them.", "values": {"infrared_active_lines": 10, "strongest_line_cm-1": 323, "its_intensity_km_per_mol": 1167, "total_intensity_km_per_mol": 2153, "highest_polar_longitudinal_frequency_cm-1": 388, "lines": [{"frequency_cm-1": 106, "symmetry": "E (⊥ c)", "relative_intensity": 2, "raman_active": true, "kinetic_energy": "S 43%, Mn 33%, Ga 25%"}, {"frequency_cm-1": 113, "symmetry": "B (∥ c)", "relative_intensity": 0, "raman_active": true, "kinetic_energy": "Mn 52%, Ga 33%, S 15%"}, {"frequency_cm-1": 137, "symmetry": "E (⊥ c)", "relative_intensity": 1, "raman_active": true, "kinetic_energy": "Ga 62%, S 27%"}, {"frequency_cm-1": 162, "symmetry": "B (∥ c)", "relative_intensity": 8, "raman_active": true, "kinetic_energy": "Ga 58%, S 42%"}, {"frequency_cm-1": 214, "symmetry": "A", "relative_intensity": null, "raman_active": true, "kinetic_energy": "S 100%"}, {"frequency_cm-1": 262, "symmetry": "E (⊥ c)", "relative_intensity": 13, "raman_active": true, "kinetic_energy": "S 46%, Mn 36%, Ga 18%", "motion": "stretches Mn–S"}, {"frequency_cm-1": 271, "symmetry": "B (∥ c)", "relative_intensity": 14, "raman_active": true, "kinetic_energy": "S 39%, Ga 35%, Mn 27%", "motion": "stretches Mn–S"}, {"frequency_cm-1": 302, "symmetry": "A", "relative_intensity": null, "raman_active": true, "kinetic_energy": "S 100%"}, {"frequency_cm-1": 323, "symmetry": "E (⊥ c)", "relative_intensity": 100, "raman_active": true, "kinetic_energy": "S 63%, Ga 34%", "motion": "stretches Ga–S"}, {"frequency_cm-1": 333, "symmetry": "B (∥ c)", "relative_intensity": 31, "raman_active": true, "kinetic_energy": "S 82%, Ga 16%", "motion": "stretches Ga–S"}, {"frequency_cm-1": 353, "symmetry": "A", "relative_intensity": null, "raman_active": true, "kinetic_energy": "S 100%", "motion": "stretches Ga–S"}, {"frequency_cm-1": 354, "symmetry": "E (⊥ c)", "relative_intensity": 7, "raman_active": true, "kinetic_energy": "S 81%, Ga 19%", "motion": "stretches Ga–S"}, {"frequency_cm-1": 356, "symmetry": "B (∥ c)", "relative_intensity": 8, "raman_active": true, "kinetic_energy": "S 83%", "motion": "stretches Ga–S"}]}, "structure": {"cell": {"a": 5.457, "c": 10.281}, "sites": [["Mn", "2a", 0, 0, 0], ["Ga", "2b", 0, 0, 0.5], ["Ga", "2c", 0, 0.5, 0.25], ["S", "8g", 0.2394, 0.24, 0.369]], "relaxed_in": "r²SCAN", "starting_structure": "a calculated one from the Materials Project"}, "ground_state": {"method": "r²SCAN", "program": "dft", "energy_above_hull_meV_per_atom": 0, "magnetic_order": "antiferromagnetic"}, "notes_on_the_results": {"notes": ["The field's k-mesh was a little too coarse. So HSE06's response is corrected by half of the change that PBEsol+U shows from that mesh to a converged one, since HSE06's electronic permittivity changed by about that share in our tests. Uncorrected, the mean electronic permittivity is 5.03. In our tests HSE06's electronic permittivity was 5% below the measured one in MnO, and 7 to 25% below PBEsol+U's in four oxides.", "The Born charges, as means over directions and each element's atoms, are 1.91 for Mn, 2.68 for Ga and −1.82 for S.", "The remaining notes are on the crystal's structure and ground state.", "Without a U, the gap in r²SCAN of a compound with moments on an open d shell can be several times too narrow."]}, "run_times": {"this_property": ["r²SCAN finite-difference Γ-point phonons with their ground state (14 atoms, 60 k-points, spin-polarised): 20 min on 16 vCPUs (AMD EPYC).", "r²SCAN single point with Berry-phase polarisation, 43 runs (14 atoms, 90 k-points, spin-polarised): 80 s to 2.4 min each on 16 vCPUs, summing to 69 min.", "HSE06 single point (14 atoms, 18 k-points, spin-polarised): 30 s on 16 vCPUs (AMD EPYC).", "HSE06 DFPT permittivity and Born charges with their ground state (14 atoms, 18 k-points, spin-polarised): 17 min on 32 vCPUs (AMD EPYC).", "PBEsol+U single point (14 atoms, 32 k-points, spin-polarised): 23 s on 4 vCPUs (AMD EPYC).", "PBEsol+U single point (14 atoms, 140 k-points, spin-polarised): 16 s on 16 vCPUs (AMD EPYC).", "PBEsol+U single point with band energies, 2 runs (14 atoms, 140 k-points, spin-polarised): 16 s (bands at 16 k-points) and 34 s (bands at 100 k-points) on 16 vCPUs (AMD EPYC).", "PBEsol+U DFPT permittivity and Born charges with their ground state (14 atoms, 18 k-points, spin-polarised): 69 s on 16 vCPUs (AMD EPYC).", "PBEsol+U DFPT permittivity and Born charges with their ground state (14 atoms, 60 k-points, 576-point k-mesh for the field's response in a reduced basis, spin-polarised): 8.1 min on 32 vCPUs (AMD EPYC).", "Together these used 38 vCPU-hours."]}}